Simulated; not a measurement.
{"formula": "As", "space_group": "R-3m", "property": "surface energy and work function", "of": {"face": "(0 0 0 1)", "termination": "As, with As at 1.27 Å beneath it as cut"}, "method": {"name": "r²SCAN+rVV10 on a slab", "program": "our DFT code", "known_error": "In our r²SCAN tests, work functions were 0.2 eV too low on average and up to 0.7 (37 faces of 16 crystals), and five elements' mean surface energies within 21% of measurement; compounds' are untested."}, "notes": ["The surface stress is rough: in our test on one face of a metal, it went from 0.8 to 1.9 N/m with the mesh and the thickness.", "Layers, chains or molecules can stay where the learned potential left them, with forces under the limit, so the outer atoms' moves are unsure.", "The cut breaks no bond between nearest neighbours.", "The slab is bare and stoichiometric. A learned potential (PET-OMat) chose its cut and starting positions, from which r²SCAN+rVV10 relaxed it. A reconstruction may have been missed, and no other thickness was tried."], "structure": {"cell": {"a": 3.76, "c": 10.75}, "sites": [["As", "6c", 0, 0, 0.2259]], "relaxed_in": "r²SCAN+rVV10", "starting_structure": "a measured one from the Crystallography Open Database", "slab": {"atoms": 10, "thickness_A": 17.9, "surface_cell": {"a": 3.76, "b": 3.76, "gamma": 120.0}}}, "values": {"surface_energy_J_per_m2": 0.25, "cleavage_energy_meV_per_A2": 31.5, "work_function_eV": 4.45, "tensile_surface_stress_averaged_over_directions_N_per_m": 1.7, "outer_atoms_move_out_from_slab_middle_A": {"As": 0.02}}, "measured": ["The measured work function is 4.72 eV, from the energies of photoelectrons, on a crystalline evaporated film (Apker et al., Physical Review, 1949).", "A measured value depends on the face, and on how clean and flat the surface was.", "Measured on As (R-3m): work function 3.75 eV (flagged relatively uncertain, photoemission).", "Measured on As (R-3m): work function 3.75 eV (photoelectric).", "Measured on As (R-3m): work function 4.8 eV."], "ground_state": {"method": "r²SCAN+rVV10", "program": "our DFT code", "energy_above_hull_meV_per_atom": 0, "magnetic_order": "none"}, "repeats": [{"of": "a slab", "report": ["VASP repeated this slab, with its atoms where our DFT code left them. Its figures, with our DFT code's in brackets, are: surface energy 0.25 J/m² (0.25 J/m²); surface stress 1.7 N/m (1.7 N/m); work function 4.46 eV (4.45 eV).", "Its runs were for 2 slabs together."]}], "run_times": {"this_property": ["The learned potential PET-OMat, first guess at the structure, which DFT may not use (2 atoms): 9 s on 4 vCPUs (Intel Xeon).", "The learned potential PET-OMat, screening and relaxations of candidate slabs, 3 runs (at most 112 atoms): from 40 s (1 face) to 2.1 min (12 faces) on 16 vCPUs (AMD EPYC), summing to 3.9 min.", "Our DFT code, r²SCAN+rVV10 relaxation in a fixed cell, 3 runs (cell with vacuum): from 8 s (10 atoms, 100 k-points, 4 steps) to 54 s (26 atoms, 40 k-points, 6 steps) on 16 vCPUs (AMD EPYC), summing to 81 s.", "Our DFT code, r²SCAN+rVV10 single point, 3 runs: from 14 s (2 atoms, 4,275 k-points) to 39 s (2 atoms, 4,680 k-points) on 4 vCPUs (AMD EPYC), summing to 72 s.", "Our DFT code, r²SCAN+rVV10 single point, 3 runs: from 14 s (2 atoms, 4,770 k-points) to 38 s (26 atoms, 90 k-points, cell with vacuum) on 16 vCPUs, summing to 78 s.", "Together these used 1.8 vCPU-hours.", "These runs were for 3 cuts of its faces together."]}}